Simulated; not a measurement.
{"series": "H beside F on the N site of Al₀.₂₅Ga₀.₇₅N in a stack of Si₃N₄ on the polar faces of Al₀.₂₅Ga₀.₇₅N, by its depth at interface 1, the metal face, (0001), of Al₀.₂₅Ga₀.₇₅N under Si₃N₄", "what_changes": "its depth, and with it the local bonds and strain, which differ from site to site", "about": "These values are gathered from the members' own records, and the series may have further members that aren't given here. A pair of members is compared in the methods that have both. The methods disagree on it if two put it in opposite orders, each by more than any stated margin, and it's otherwise too close to tell if one is within that margin. Signs are counted likewise. A percentage is null where the mean size is within the margin. Agreement between methods doesn't show that they're right.", "quantities": [{"quantity": "the binding energy against the free atoms or radicals, in eV, with the Fermi level at mid-gap in Al₀.₂₅Ga₀.₇₅N", "methods_and_checks": ["Plane-wave PAW DFT, with waves that fade out about a cutoff of 510 eV and end at 561, the one k-point (¼, ¼, ¼) and 0.01 eV of Gaussian smearing. The meta-GGA r²SCAN and the screened hybrid HSE06 each relaxed all the atoms, at a fixed lattice. The learned potential PET-MAD proposed the forms. Each defect is in its lowest held charge, and a group such as OH is whole unless a note says otherwise. A layer's band edges are calculated apart, in the same functional on a k-mesh, and lined up by the potential at its inner atoms. They are the bulk material's, and lack a thin layer's confinement, though a monolayer's are those of the lone sheet. A crystal's have r²SCAN's shift from spin–orbit coupling, which nothing else has, and a glass's lie in the tails of its bands. Against 10 measured activation energies of H₂'s reaction with dangling bonds and of the H's loss, with zero-point terms, HSE06 was 0.35 eV off on average (16% of their size). That missed our marks, but beat predicting no change between like cases. The others' mean misses were: HISS 0.36 eV (17%), r²SCAN 0.39 eV (18%). At the Si and Ge of a channel, its barriers counted from H₂ in the gas were on average 0.33 eV too low (21%), and its energies to free an H atom 0.48 eV too high (18%). Some of the measured barriers count from H₂ dissolved in the oxide, which could move that first error by 0.1 eV (6%) either way. Those are all in Si, SiGe, SiC or SiO₂, and no other material's, passivant's or step's energy was checked. r²SCAN's anharmonic X–H stretches were on average 2.6% from 12 measured ones, some of them on free surfaces. That failed our check, as it did no better between like cases than predicting no change. Against 10 measured levels of dangling bonds at Si and SiC under SiO₂, HSE06 was 0.58 eV off on average (28% of the gap). That failed our check, as it did no better between like cases than predicting no change. On Si its +1/0 levels were on average 0.31 eV too low (28%), and its 0/−1 levels 0.13 eV too high (12%). On SiC those of a C adatom over a second-layer C, which may not be the measured centre, were 2.01 eV too high (62%). On the hollow site, which was tried afterwards, its +1/0 level was 0.43 eV too low (13%), and its 0/−1 level 0.92 eV too high (28%). Against 46 measured levels of main-group defects in bulk crystals, placed in the middle of such stacks' channels, HSE06 gave a value for 43, and was 0.13 eV off on average (7% of the gap). That missed our marks, but beat predicting no change between like cases. Against 24 measured levels of transition metals placed likewise, HSE06 was 0.18 eV off on average (13% of the gap). That passed our check. Against 9 measured levels in insulators, which are less surely assigned, HSE06 gave a value for 7, and was 0.54 eV off on average (8% of the insulator's calculated gap), mostly too low. That missed our marks, but beat predicting no change between like cases. Against 36 measured valence offsets at insulators, HSE06 was 0.73 eV off on average (36% of their size), mostly too low. That missed our marks, but beat predicting no change between like cases. HSE06's isotropic hyperfine couplings were a median of 22% from 9 measured ones. That missed our marks, but beat predicting no change between like cases. For Si₃N₄ on the polar faces of Al₀.₂₅Ga₀.₇₅N, the HSE06 barrier for holes from Al₀.₂₅Ga₀.₇₅N into amorphous Si₃N₄, at its (0001) face, is 0.83 eV (19% of the latter layer's calculated gap) under one laboratory's measurement. For Si₃N₄ on the polar faces of Al₀.₂₅Ga₀.₇₅N, the HSE06 barrier for electrons from Al₀.₂₅Ga₀.₇₅N into amorphous Si₃N₄, at its (0001) face, is 0.70 eV (94%) over one laboratory's measurement. At the nitride's K centre (a dangling bond on Si with three N behind it), HSE06 had the neutral's spin on that Si, as measured, at 6 of 6 sites, and the measured negative U at 2 of 6 sites (with no value at 1). The mean of its two levels was 1.22 eV too low (27% of the gap). This is no independent check. "], "members": [{"member": "at a depth of 1.2 Å (N133, which was bonded to four Ga)", "note": "At mid-gap HSE06 has the charge +2 when bare, and +3 with the passivant. With the passivant: In HSE06 these atoms have left their sites in the clean stack, by up to 1.6 Å: in charge 0 and −1, Ga146. The energies and levels of such a charge include that rearrangement. With the passivant: In charge +1 the atoms ended in different forms in HSE06 and r²SCAN, so part of their difference is one of structure. With the passivant: In HSE06's charge 0 and −1 the defect's rebonding has left Si201 short of a bond, about 6 Å away and 2.1 Å into the amorphous Si₃N₄ from interface 1, the metal face, (0001), of Al₀.₂₅Ga₀.₇₅N under Si₃N₄. In charge 0 an unpaired electron is centred there. A carrier on such an atom counts as staying at the defect, but the place given and the model of the images don't follow it there. ", "HSE06": 2.31, "HISS": 2.3, "r²SCAN": 2.19}, {"member": "at a depth of 3.2 Å (N104, which was bonded to four Ga)", "note": "At mid-gap HSE06 has the charge +2 when bare, and +1 with the passivant. With the passivant: In charge +2 the atoms ended in different forms in HSE06 and r²SCAN, so part of their difference is one of structure.", "HSE06": 1.71, "HISS": 1.78, "r²SCAN": 1.98}, {"member": "at a depth of 6.0 Å (N63, which was bonded to two Al and two Ga)", "note": "At mid-gap HSE06 has the charge +2 when bare, and +1 with the passivant.", "HSE06": 2.0, "HISS": 2.11, "r²SCAN": 2.28}], "agreement": {"margin": 0.05, "all methods": {"on_each_member's_sign": {"agree": 3, "disagree": 0}, "on_each_pair's_order": {"agree": 2, "disagree": 1}}, "HISS against HSE06": {"on_each_member's_sign": {"agree": 3, "disagree": 0}, "on_each_pair's_order": {"agree": 3, "disagree": 0}, "mean_difference": 0.0567, "mean_absolute_difference_as_percent_of_the_mean_size": 3.2, "mean_absolute_difference_in_changes_between_members_as_percent_of_their_mean_size": 20.0}, "r²SCAN against HSE06": {"on_each_member's_sign": {"agree": 3, "disagree": 0}, "on_each_pair's_order": {"agree": 2, "disagree": 1}, "mean_difference": 0.143, "mean_absolute_difference_as_percent_of_the_mean_size": 11.1, "mean_absolute_difference_in_changes_between_members_as_percent_of_their_mean_size": 66.7}}}, {"quantity": "the energy that passivation takes up, in eV, with atoms exchanged with their elements and the Fermi level at mid-gap in Al₀.₂₅Ga₀.₇₅N", "methods_and_checks": ["Plane-wave PAW DFT, with waves that fade out about a cutoff of 510 eV and end at 561, the one k-point (¼, ¼, ¼) and 0.01 eV of Gaussian smearing. The meta-GGA r²SCAN and the screened hybrid HSE06 each relaxed all the atoms, at a fixed lattice. The learned potential PET-MAD proposed the forms. Each defect is in its lowest held charge, and a group such as OH is whole unless a note says otherwise. A layer's band edges are calculated apart, in the same functional on a k-mesh, and lined up by the potential at its inner atoms. They are the bulk material's, and lack a thin layer's confinement, though a monolayer's are those of the lone sheet. A crystal's have r²SCAN's shift from spin–orbit coupling, which nothing else has, and a glass's lie in the tails of its bands. Against 10 measured activation energies of H₂'s reaction with dangling bonds and of the H's loss, with zero-point terms, HSE06 was 0.35 eV off on average (16% of their size). That missed our marks, but beat predicting no change between like cases. The others' mean misses were: HISS 0.36 eV (17%), r²SCAN 0.39 eV (18%). At the Si and Ge of a channel, its barriers counted from H₂ in the gas were on average 0.33 eV too low (21%), and its energies to free an H atom 0.48 eV too high (18%). Some of the measured barriers count from H₂ dissolved in the oxide, which could move that first error by 0.1 eV (6%) either way. Those are all in Si, SiGe, SiC or SiO₂, and no other material's, passivant's or step's energy was checked. r²SCAN's anharmonic X–H stretches were on average 2.6% from 12 measured ones, some of them on free surfaces. That failed our check, as it did no better between like cases than predicting no change. Against 10 measured levels of dangling bonds at Si and SiC under SiO₂, HSE06 was 0.58 eV off on average (28% of the gap). That failed our check, as it did no better between like cases than predicting no change. On Si its +1/0 levels were on average 0.31 eV too low (28%), and its 0/−1 levels 0.13 eV too high (12%). On SiC those of a C adatom over a second-layer C, which may not be the measured centre, were 2.01 eV too high (62%). On the hollow site, which was tried afterwards, its +1/0 level was 0.43 eV too low (13%), and its 0/−1 level 0.92 eV too high (28%). Against 46 measured levels of main-group defects in bulk crystals, placed in the middle of such stacks' channels, HSE06 gave a value for 43, and was 0.13 eV off on average (7% of the gap). That missed our marks, but beat predicting no change between like cases. Against 24 measured levels of transition metals placed likewise, HSE06 was 0.18 eV off on average (13% of the gap). That passed our check. Against 9 measured levels in insulators, which are less surely assigned, HSE06 gave a value for 7, and was 0.54 eV off on average (8% of the insulator's calculated gap), mostly too low. That missed our marks, but beat predicting no change between like cases. Against 36 measured valence offsets at insulators, HSE06 was 0.73 eV off on average (36% of their size), mostly too low. That missed our marks, but beat predicting no change between like cases. HSE06's isotropic hyperfine couplings were a median of 22% from 9 measured ones. That missed our marks, but beat predicting no change between like cases. For Si₃N₄ on the polar faces of Al₀.₂₅Ga₀.₇₅N, the HSE06 barrier for holes from Al₀.₂₅Ga₀.₇₅N into amorphous Si₃N₄, at its (0001) face, is 0.83 eV (19% of the latter layer's calculated gap) under one laboratory's measurement. For Si₃N₄ on the polar faces of Al₀.₂₅Ga₀.₇₅N, the HSE06 barrier for electrons from Al₀.₂₅Ga₀.₇₅N into amorphous Si₃N₄, at its (0001) face, is 0.70 eV (94%) over one laboratory's measurement. At the nitride's K centre (a dangling bond on Si with three N behind it), HSE06 had the neutral's spin on that Si, as measured, at 6 of 6 sites, and the measured negative U at 2 of 6 sites (with no value at 1). The mean of its two levels was 1.22 eV too low (27% of the gap). This is no independent check. "], "members": [{"member": "at a depth of 1.2 Å (N133, which was bonded to four Ga)", "note": "At mid-gap HSE06 has the charge +2 when bare, and +3 with the passivant. With the passivant: In HSE06 these atoms have left their sites in the clean stack, by up to 1.6 Å: in charge 0 and −1, Ga146. The energies and levels of such a charge include that rearrangement. With the passivant: In charge +1 the atoms ended in different forms in HSE06 and r²SCAN, so part of their difference is one of structure. With the passivant: In HSE06's charge 0 and −1 the defect's rebonding has left Si201 short of a bond, about 6 Å away and 2.1 Å into the amorphous Si₃N₄ from interface 1, the metal face, (0001), of Al₀.₂₅Ga₀.₇₅N under Si₃N₄. In charge 0 an unpaired electron is centred there. A carrier on such an atom counts as staying at the defect, but the place given and the model of the images don't follow it there. ", "HSE06": -0.04, "HISS": -0.03, "r²SCAN": 0.15}, {"member": "at a depth of 3.2 Å (N104, which was bonded to four Ga)", "note": "At mid-gap HSE06 has the charge +2 when bare, and +1 with the passivant. With the passivant: In charge +2 the atoms ended in different forms in HSE06 and r²SCAN, so part of their difference is one of structure.", "HSE06": 0.56, "HISS": 0.49, "r²SCAN": 0.35}, {"member": "at a depth of 6.0 Å (N63, which was bonded to two Al and two Ga)", "note": "At mid-gap HSE06 has the charge +2 when bare, and +1 with the passivant.", "HSE06": 0.26, "HISS": 0.15, "r²SCAN": 0.05}], "agreement": {"margin": 0.05, "all methods": {"on_each_member's_sign": {"agree": 1, "disagree": 0, "too_close_to_tell": 2}, "on_each_pair's_order": {"agree": 2, "disagree": 1}}, "HISS against HSE06": {"on_each_member's_sign": {"agree": 2, "disagree": 0, "too_close_to_tell": 1}, "on_each_pair's_order": {"agree": 3, "disagree": 0}, "mean_difference": -0.0567, "mean_absolute_difference_as_percent_of_the_mean_size": 22.1, "mean_absolute_difference_in_changes_between_members_as_percent_of_their_mean_size": 20.0}, "r²SCAN against HSE06": {"on_each_member's_sign": {"agree": 1, "disagree": 0, "too_close_to_tell": 2}, "on_each_pair's_order": {"agree": 2, "disagree": 1}, "mean_difference": -0.0767, "mean_absolute_difference_as_percent_of_the_mean_size": 70.9, "mean_absolute_difference_in_changes_between_members_as_percent_of_their_mean_size": 66.7}}}, {"quantity": "the level +3/+2 with the passivant, in eV over the valence edge of Al₀.₂₅Ga₀.₇₅N", "methods_and_checks": ["Plane-wave PAW DFT, with waves that fade out about a cutoff of 510 eV and end at 561, the one k-point (¼, ¼, ¼) and 0.01 eV of Gaussian smearing. The meta-GGA r²SCAN and the screened hybrid HSE06 each relaxed all the atoms, at a fixed lattice. The learned potential PET-MAD proposed the forms. Each defect is in its lowest held charge, and a group such as OH is whole unless a note says otherwise. A layer's band edges are calculated apart, in the same functional on a k-mesh, and lined up by the potential at its inner atoms. They are the bulk material's, and lack a thin layer's confinement, though a monolayer's are those of the lone sheet. A crystal's have r²SCAN's shift from spin–orbit coupling, which nothing else has, and a glass's lie in the tails of its bands. Against 10 measured activation energies of H₂'s reaction with dangling bonds and of the H's loss, with zero-point terms, HSE06 was 0.35 eV off on average (16% of their size). That missed our marks, but beat predicting no change between like cases. The others' mean misses were: HISS 0.36 eV (17%), r²SCAN 0.39 eV (18%). At the Si and Ge of a channel, its barriers counted from H₂ in the gas were on average 0.33 eV too low (21%), and its energies to free an H atom 0.48 eV too high (18%). Some of the measured barriers count from H₂ dissolved in the oxide, which could move that first error by 0.1 eV (6%) either way. Those are all in Si, SiGe, SiC or SiO₂, and no other material's, passivant's or step's energy was checked. r²SCAN's anharmonic X–H stretches were on average 2.6% from 12 measured ones, some of them on free surfaces. That failed our check, as it did no better between like cases than predicting no change. Against 10 measured levels of dangling bonds at Si and SiC under SiO₂, HSE06 was 0.58 eV off on average (28% of the gap). That failed our check, as it did no better between like cases than predicting no change. On Si its +1/0 levels were on average 0.31 eV too low (28%), and its 0/−1 levels 0.13 eV too high (12%). On SiC those of a C adatom over a second-layer C, which may not be the measured centre, were 2.01 eV too high (62%). On the hollow site, which was tried afterwards, its +1/0 level was 0.43 eV too low (13%), and its 0/−1 level 0.92 eV too high (28%). Against 46 measured levels of main-group defects in bulk crystals, placed in the middle of such stacks' channels, HSE06 gave a value for 43, and was 0.13 eV off on average (7% of the gap). That missed our marks, but beat predicting no change between like cases. Against 24 measured levels of transition metals placed likewise, HSE06 was 0.18 eV off on average (13% of the gap). That passed our check. Against 9 measured levels in insulators, which are less surely assigned, HSE06 gave a value for 7, and was 0.54 eV off on average (8% of the insulator's calculated gap), mostly too low. That missed our marks, but beat predicting no change between like cases. Against 36 measured valence offsets at insulators, HSE06 was 0.73 eV off on average (36% of their size), mostly too low. That missed our marks, but beat predicting no change between like cases. HSE06's isotropic hyperfine couplings were a median of 22% from 9 measured ones. That missed our marks, but beat predicting no change between like cases. For Si₃N₄ on the polar faces of Al₀.₂₅Ga₀.₇₅N, the HSE06 barrier for holes from Al₀.₂₅Ga₀.₇₅N into amorphous Si₃N₄, at its (0001) face, is 0.83 eV (19% of the latter layer's calculated gap) under one laboratory's measurement. For Si₃N₄ on the polar faces of Al₀.₂₅Ga₀.₇₅N, the HSE06 barrier for electrons from Al₀.₂₅Ga₀.₇₅N into amorphous Si₃N₄, at its (0001) face, is 0.70 eV (94%) over one laboratory's measurement. At the nitride's K centre (a dangling bond on Si with three N behind it), HSE06 had the neutral's spin on that Si, as measured, at 6 of 6 sites, and the measured negative U at 2 of 6 sites (with no value at 1). The mean of its two levels was 1.22 eV too low (27% of the gap). This is no independent check. "], "members": [{"member": "at a depth of 1.2 Å (N133, which was bonded to four Ga)", "note": "In HSE06 these two charges are never the lowest together. With the passivant: In HSE06 these atoms have left their sites in the clean stack, by up to 1.6 Å: in charge 0 and −1, Ga146. The energies and levels of such a charge include that rearrangement. With the passivant: In charge +1 the atoms ended in different forms in HSE06 and r²SCAN, so part of their difference is one of structure. With the passivant: In HSE06's charge 0 and −1 the defect's rebonding has left Si201 short of a bond, about 6 Å away and 2.1 Å into the amorphous Si₃N₄ from interface 1, the metal face, (0001), of Al₀.₂₅Ga₀.₇₅N under Si₃N₄. In charge 0 an unpaired electron is centred there. A carrier on such an atom counts as staying at the defect, but the place given and the model of the images don't follow it there. ", "HSE06": 2.57, "HISS": 3.03, "TASK": 2.3, "r²SCAN": 1.96}, {"member": "at a depth of 3.2 Å (N104, which was bonded to four Ga)", "note": "In HSE06 these two charges are never the lowest together. With the passivant: In charge +2 the atoms ended in different forms in HSE06 and r²SCAN, so part of their difference is one of structure.", "HSE06": 2.52, "HISS": 2.98, "TASK": 2.24, "r²SCAN": 1.88}, {"member": "at a depth of 6.0 Å (N63, which was bonded to two Al and two Ga)", "note": "In HSE06 these two charges are never the lowest together.", "HSE06": 2.42, "HISS": 2.89, "TASK": 2.22, "r²SCAN": 1.82}], "agreement": {"margin": 0.05, "HISS against HSE06": {"on_each_member's_sign": {"agree": 3, "disagree": 0}, "on_each_pair's_order": {"agree": 2, "disagree": 0, "too_close_to_tell": 1}, "mean_difference": 0.463, "mean_absolute_difference_as_percent_of_the_mean_size": 18.5, "mean_absolute_difference_in_changes_between_members_as_percent_of_their_mean_size": 6.7}, "TASK against HSE06": {"on_each_member's_sign": {"agree": 3, "disagree": 0}, "on_each_pair's_order": {"agree": 1, "disagree": 0, "too_close_to_tell": 2}, "mean_difference": -0.25, "mean_absolute_difference_as_percent_of_the_mean_size": 10.0, "mean_absolute_difference_in_changes_between_members_as_percent_of_their_mean_size": 53.3}, "r²SCAN against HSE06": {"on_each_member's_sign": {"agree": 3, "disagree": 0}, "on_each_pair's_order": {"agree": 2, "disagree": 0, "too_close_to_tell": 1}, "mean_difference": -0.617, "mean_absolute_difference_as_percent_of_the_mean_size": 24.6, "mean_absolute_difference_in_changes_between_members_as_percent_of_their_mean_size": 26.7}}}, {"quantity": "the level +3/+1 with the passivant, in eV over the valence edge of Al₀.₂₅Ga₀.₇₅N", "methods_and_checks": ["Plane-wave PAW DFT, with waves that fade out about a cutoff of 510 eV and end at 561, the one k-point (¼, ¼, ¼) and 0.01 eV of Gaussian smearing. The meta-GGA r²SCAN and the screened hybrid HSE06 each relaxed all the atoms, at a fixed lattice. The learned potential PET-MAD proposed the forms. Each defect is in its lowest held charge, and a group such as OH is whole unless a note says otherwise. A layer's band edges are calculated apart, in the same functional on a k-mesh, and lined up by the potential at its inner atoms. They are the bulk material's, and lack a thin layer's confinement, though a monolayer's are those of the lone sheet. A crystal's have r²SCAN's shift from spin–orbit coupling, which nothing else has, and a glass's lie in the tails of its bands. Against 10 measured activation energies of H₂'s reaction with dangling bonds and of the H's loss, with zero-point terms, HSE06 was 0.35 eV off on average (16% of their size). That missed our marks, but beat predicting no change between like cases. The others' mean misses were: HISS 0.36 eV (17%), r²SCAN 0.39 eV (18%). At the Si and Ge of a channel, its barriers counted from H₂ in the gas were on average 0.33 eV too low (21%), and its energies to free an H atom 0.48 eV too high (18%). Some of the measured barriers count from H₂ dissolved in the oxide, which could move that first error by 0.1 eV (6%) either way. Those are all in Si, SiGe, SiC or SiO₂, and no other material's, passivant's or step's energy was checked. r²SCAN's anharmonic X–H stretches were on average 2.6% from 12 measured ones, some of them on free surfaces. That failed our check, as it did no better between like cases than predicting no change. Against 10 measured levels of dangling bonds at Si and SiC under SiO₂, HSE06 was 0.58 eV off on average (28% of the gap). That failed our check, as it did no better between like cases than predicting no change. On Si its +1/0 levels were on average 0.31 eV too low (28%), and its 0/−1 levels 0.13 eV too high (12%). On SiC those of a C adatom over a second-layer C, which may not be the measured centre, were 2.01 eV too high (62%). On the hollow site, which was tried afterwards, its +1/0 level was 0.43 eV too low (13%), and its 0/−1 level 0.92 eV too high (28%). Against 46 measured levels of main-group defects in bulk crystals, placed in the middle of such stacks' channels, HSE06 gave a value for 43, and was 0.13 eV off on average (7% of the gap). That missed our marks, but beat predicting no change between like cases. Against 24 measured levels of transition metals placed likewise, HSE06 was 0.18 eV off on average (13% of the gap). That passed our check. Against 9 measured levels in insulators, which are less surely assigned, HSE06 gave a value for 7, and was 0.54 eV off on average (8% of the insulator's calculated gap), mostly too low. That missed our marks, but beat predicting no change between like cases. Against 36 measured valence offsets at insulators, HSE06 was 0.73 eV off on average (36% of their size), mostly too low. That missed our marks, but beat predicting no change between like cases. HSE06's isotropic hyperfine couplings were a median of 22% from 9 measured ones. That missed our marks, but beat predicting no change between like cases. For Si₃N₄ on the polar faces of Al₀.₂₅Ga₀.₇₅N, the HSE06 barrier for holes from Al₀.₂₅Ga₀.₇₅N into amorphous Si₃N₄, at its (0001) face, is 0.83 eV (19% of the latter layer's calculated gap) under one laboratory's measurement. For Si₃N₄ on the polar faces of Al₀.₂₅Ga₀.₇₅N, the HSE06 barrier for electrons from Al₀.₂₅Ga₀.₇₅N into amorphous Si₃N₄, at its (0001) face, is 0.70 eV (94%) over one laboratory's measurement. At the nitride's K centre (a dangling bond on Si with three N behind it), HSE06 had the neutral's spin on that Si, as measured, at 6 of 6 sites, and the measured negative U at 2 of 6 sites (with no value at 1). The mean of its two levels was 1.22 eV too low (27% of the gap). This is no independent check. "], "members": [{"member": "at a depth of 1.2 Å (N133, which was bonded to four Ga)", "note": "With the passivant: In HSE06 these atoms have left their sites in the clean stack, by up to 1.6 Å: in charge 0 and −1, Ga146. The energies and levels of such a charge include that rearrangement. With the passivant: In charge +1 the atoms ended in different forms in HSE06 and r²SCAN, so part of their difference is one of structure. With the passivant: In HSE06's charge 0 and −1 the defect's rebonding has left Si201 short of a bond, about 6 Å away and 2.1 Å into the amorphous Si₃N₄ from interface 1, the metal face, (0001), of Al₀.₂₅Ga₀.₇₅N under Si₃N₄. In charge 0 an unpaired electron is centred there. A carrier on such an atom counts as staying at the defect, but the place given and the model of the images don't follow it there. ", "HSE06": 2.29, "HISS": 2.77, "TASK": 2.02, "r²SCAN": 1.7}, {"member": "at a depth of 3.2 Å (N104, which was bonded to four Ga)", "note": "With the passivant: In charge +2 the atoms ended in different forms in HSE06 and r²SCAN, so part of their difference is one of structure.", "HSE06": 1.44, "HISS": 1.85, "TASK": 0.97, "r²SCAN": 0.83}, {"member": "at a depth of 6.0 Å (N63, which was bonded to two Al and two Ga)", "HSE06": 1.64, "HISS": 2.04, "TASK": 1.13, "r²SCAN": 1.0}], "agreement": {"margin": 0.05, "HISS against HSE06": {"on_each_member's_sign": {"agree": 3, "disagree": 0}, "on_each_pair's_order": {"agree": 3, "disagree": 0}, "mean_difference": 0.43, "mean_absolute_difference_as_percent_of_the_mean_size": 24.0, "mean_absolute_difference_in_changes_between_members_as_percent_of_their_mean_size": 9.4}, "TASK against HSE06": {"on_each_member's_sign": {"agree": 3, "disagree": 0}, "on_each_pair's_order": {"agree": 3, "disagree": 0}, "mean_difference": -0.417, "mean_absolute_difference_as_percent_of_the_mean_size": 23.3, "mean_absolute_difference_in_changes_between_members_as_percent_of_their_mean_size": 28.2}, "r²SCAN against HSE06": {"on_each_member's_sign": {"agree": 3, "disagree": 0}, "on_each_pair's_order": {"agree": 3, "disagree": 0}, "mean_difference": -0.613, "mean_absolute_difference_as_percent_of_the_mean_size": 34.3, "mean_absolute_difference_in_changes_between_members_as_percent_of_their_mean_size": 5.9}}}, {"quantity": "the level +2/+1 with the passivant, in eV over the valence edge of Al₀.₂₅Ga₀.₇₅N", "methods_and_checks": ["Plane-wave PAW DFT, with waves that fade out about a cutoff of 510 eV and end at 561, the one k-point (¼, ¼, ¼) and 0.01 eV of Gaussian smearing. The meta-GGA r²SCAN and the screened hybrid HSE06 each relaxed all the atoms, at a fixed lattice. The learned potential PET-MAD proposed the forms. Each defect is in its lowest held charge, and a group such as OH is whole unless a note says otherwise. A layer's band edges are calculated apart, in the same functional on a k-mesh, and lined up by the potential at its inner atoms. They are the bulk material's, and lack a thin layer's confinement, though a monolayer's are those of the lone sheet. A crystal's have r²SCAN's shift from spin–orbit coupling, which nothing else has, and a glass's lie in the tails of its bands. Against 10 measured activation energies of H₂'s reaction with dangling bonds and of the H's loss, with zero-point terms, HSE06 was 0.35 eV off on average (16% of their size). That missed our marks, but beat predicting no change between like cases. The others' mean misses were: HISS 0.36 eV (17%), r²SCAN 0.39 eV (18%). At the Si and Ge of a channel, its barriers counted from H₂ in the gas were on average 0.33 eV too low (21%), and its energies to free an H atom 0.48 eV too high (18%). Some of the measured barriers count from H₂ dissolved in the oxide, which could move that first error by 0.1 eV (6%) either way. Those are all in Si, SiGe, SiC or SiO₂, and no other material's, passivant's or step's energy was checked. r²SCAN's anharmonic X–H stretches were on average 2.6% from 12 measured ones, some of them on free surfaces. That failed our check, as it did no better between like cases than predicting no change. Against 10 measured levels of dangling bonds at Si and SiC under SiO₂, HSE06 was 0.58 eV off on average (28% of the gap). That failed our check, as it did no better between like cases than predicting no change. On Si its +1/0 levels were on average 0.31 eV too low (28%), and its 0/−1 levels 0.13 eV too high (12%). On SiC those of a C adatom over a second-layer C, which may not be the measured centre, were 2.01 eV too high (62%). On the hollow site, which was tried afterwards, its +1/0 level was 0.43 eV too low (13%), and its 0/−1 level 0.92 eV too high (28%). Against 46 measured levels of main-group defects in bulk crystals, placed in the middle of such stacks' channels, HSE06 gave a value for 43, and was 0.13 eV off on average (7% of the gap). That missed our marks, but beat predicting no change between like cases. Against 24 measured levels of transition metals placed likewise, HSE06 was 0.18 eV off on average (13% of the gap). That passed our check. Against 9 measured levels in insulators, which are less surely assigned, HSE06 gave a value for 7, and was 0.54 eV off on average (8% of the insulator's calculated gap), mostly too low. That missed our marks, but beat predicting no change between like cases. Against 36 measured valence offsets at insulators, HSE06 was 0.73 eV off on average (36% of their size), mostly too low. That missed our marks, but beat predicting no change between like cases. HSE06's isotropic hyperfine couplings were a median of 22% from 9 measured ones. That missed our marks, but beat predicting no change between like cases. For Si₃N₄ on the polar faces of Al₀.₂₅Ga₀.₇₅N, the HSE06 barrier for holes from Al₀.₂₅Ga₀.₇₅N into amorphous Si₃N₄, at its (0001) face, is 0.83 eV (19% of the latter layer's calculated gap) under one laboratory's measurement. For Si₃N₄ on the polar faces of Al₀.₂₅Ga₀.₇₅N, the HSE06 barrier for electrons from Al₀.₂₅Ga₀.₇₅N into amorphous Si₃N₄, at its (0001) face, is 0.70 eV (94%) over one laboratory's measurement. At the nitride's K centre (a dangling bond on Si with three N behind it), HSE06 had the neutral's spin on that Si, as measured, at 6 of 6 sites, and the measured negative U at 2 of 6 sites (with no value at 1). The mean of its two levels was 1.22 eV too low (27% of the gap). This is no independent check. "], "members": [{"member": "at a depth of 1.2 Å (N133, which was bonded to four Ga)", "note": "In HSE06 these two charges are never the lowest together. With the passivant: In HSE06 these atoms have left their sites in the clean stack, by up to 1.6 Å: in charge 0 and −1, Ga146. The energies and levels of such a charge include that rearrangement. With the passivant: In charge +1 the atoms ended in different forms in HSE06 and r²SCAN, so part of their difference is one of structure. With the passivant: In HSE06's charge 0 and −1 the defect's rebonding has left Si201 short of a bond, about 6 Å away and 2.1 Å into the amorphous Si₃N₄ from interface 1, the metal face, (0001), of Al₀.₂₅Ga₀.₇₅N under Si₃N₄. In charge 0 an unpaired electron is centred there. A carrier on such an atom counts as staying at the defect, but the place given and the model of the images don't follow it there. ", "HSE06": 2.02, "HISS": 2.5, "TASK": 1.74, "r²SCAN": 1.44}, {"member": "at a depth of 3.2 Å (N104, which was bonded to four Ga)", "note": "In HSE06 these two charges are never the lowest together. With the passivant: In charge +2 the atoms ended in different forms in HSE06 and r²SCAN, so part of their difference is one of structure.", "HSE06": 0.37, "HISS": 0.71, "TASK": -0.3, "r²SCAN": -0.23}, {"member": "at a depth of 6.0 Å (N63, which was bonded to two Al and two Ga)", "note": "In HSE06 these two charges are never the lowest together.", "HSE06": 0.86, "HISS": 1.18, "TASK": 0.03, "r²SCAN": 0.19}], "agreement": {"margin": 0.05, "HISS against HSE06": {"on_each_member's_sign": {"agree": 3, "disagree": 0}, "on_each_pair's_order": {"agree": 3, "disagree": 0}, "mean_difference": 0.38, "mean_absolute_difference_as_percent_of_the_mean_size": 35.1, "mean_absolute_difference_in_changes_between_members_as_percent_of_their_mean_size": 9.7}, "TASK against HSE06": {"on_each_member's_sign": {"agree": 1, "disagree": 1, "too_close_to_tell": 1}, "on_each_pair's_order": {"agree": 3, "disagree": 0}, "mean_difference": -0.593, "mean_absolute_difference_as_percent_of_the_mean_size": 54.8, "mean_absolute_difference_in_changes_between_members_as_percent_of_their_mean_size": 33.3}, "r²SCAN against HSE06": {"on_each_member's_sign": {"agree": 2, "disagree": 1}, "on_each_pair's_order": {"agree": 3, "disagree": 0}, "mean_difference": -0.617, "mean_absolute_difference_as_percent_of_the_mean_size": 56.9, "mean_absolute_difference_in_changes_between_members_as_percent_of_their_mean_size": 5.5}}}, {"quantity": "the level +1/0 with the passivant, in eV over the valence edge of Al₀.₂₅Ga₀.₇₅N", "methods_and_checks": ["Plane-wave PAW DFT, with waves that fade out about a cutoff of 510 eV and end at 561, the one k-point (¼, ¼, ¼) and 0.01 eV of Gaussian smearing. The meta-GGA r²SCAN and the screened hybrid HSE06 each relaxed all the atoms, at a fixed lattice. The learned potential PET-MAD proposed the forms. Each defect is in its lowest held charge, and a group such as OH is whole unless a note says otherwise. A layer's band edges are calculated apart, in the same functional on a k-mesh, and lined up by the potential at its inner atoms. They are the bulk material's, and lack a thin layer's confinement, though a monolayer's are those of the lone sheet. A crystal's have r²SCAN's shift from spin–orbit coupling, which nothing else has, and a glass's lie in the tails of its bands. Against 10 measured activation energies of H₂'s reaction with dangling bonds and of the H's loss, with zero-point terms, HSE06 was 0.35 eV off on average (16% of their size). That missed our marks, but beat predicting no change between like cases. The others' mean misses were: HISS 0.36 eV (17%), r²SCAN 0.39 eV (18%). At the Si and Ge of a channel, its barriers counted from H₂ in the gas were on average 0.33 eV too low (21%), and its energies to free an H atom 0.48 eV too high (18%). Some of the measured barriers count from H₂ dissolved in the oxide, which could move that first error by 0.1 eV (6%) either way. Those are all in Si, SiGe, SiC or SiO₂, and no other material's, passivant's or step's energy was checked. r²SCAN's anharmonic X–H stretches were on average 2.6% from 12 measured ones, some of them on free surfaces. That failed our check, as it did no better between like cases than predicting no change. Against 10 measured levels of dangling bonds at Si and SiC under SiO₂, HSE06 was 0.58 eV off on average (28% of the gap). That failed our check, as it did no better between like cases than predicting no change. On Si its +1/0 levels were on average 0.31 eV too low (28%), and its 0/−1 levels 0.13 eV too high (12%). On SiC those of a C adatom over a second-layer C, which may not be the measured centre, were 2.01 eV too high (62%). On the hollow site, which was tried afterwards, its +1/0 level was 0.43 eV too low (13%), and its 0/−1 level 0.92 eV too high (28%). Against 46 measured levels of main-group defects in bulk crystals, placed in the middle of such stacks' channels, HSE06 gave a value for 43, and was 0.13 eV off on average (7% of the gap). That missed our marks, but beat predicting no change between like cases. Against 24 measured levels of transition metals placed likewise, HSE06 was 0.18 eV off on average (13% of the gap). That passed our check. Against 9 measured levels in insulators, which are less surely assigned, HSE06 gave a value for 7, and was 0.54 eV off on average (8% of the insulator's calculated gap), mostly too low. That missed our marks, but beat predicting no change between like cases. Against 36 measured valence offsets at insulators, HSE06 was 0.73 eV off on average (36% of their size), mostly too low. That missed our marks, but beat predicting no change between like cases. HSE06's isotropic hyperfine couplings were a median of 22% from 9 measured ones. That missed our marks, but beat predicting no change between like cases. For Si₃N₄ on the polar faces of Al₀.₂₅Ga₀.₇₅N, the HSE06 barrier for holes from Al₀.₂₅Ga₀.₇₅N into amorphous Si₃N₄, at its (0001) face, is 0.83 eV (19% of the latter layer's calculated gap) under one laboratory's measurement. For Si₃N₄ on the polar faces of Al₀.₂₅Ga₀.₇₅N, the HSE06 barrier for electrons from Al₀.₂₅Ga₀.₇₅N into amorphous Si₃N₄, at its (0001) face, is 0.70 eV (94%) over one laboratory's measurement. At the nitride's K centre (a dangling bond on Si with three N behind it), HSE06 had the neutral's spin on that Si, as measured, at 6 of 6 sites, and the measured negative U at 2 of 6 sites (with no value at 1). The mean of its two levels was 1.22 eV too low (27% of the gap). This is no independent check. "], "members": [{"member": "at a depth of 1.2 Å (N133, which was bonded to four Ga)", "note": "In HSE06 these two charges are never the lowest together. With the passivant: In HSE06 these atoms have left their sites in the clean stack, by up to 1.6 Å: in charge 0 and −1, Ga146. The energies and levels of such a charge include that rearrangement. With the passivant: In charge +1 the atoms ended in different forms in HSE06 and r²SCAN, so part of their difference is one of structure. With the passivant: In HSE06's charge 0 and −1 the defect's rebonding has left Si201 short of a bond, about 6 Å away and 2.1 Å into the amorphous Si₃N₄ from interface 1, the metal face, (0001), of Al₀.₂₅Ga₀.₇₅N under Si₃N₄. In charge 0 an unpaired electron is centred there. A carrier on such an atom counts as staying at the defect, but the place given and the model of the images don't follow it there. ", "HSE06": 4.39, "HISS": 4.81, "TASK": 4.14, "r²SCAN": 3.81}, {"member": "at a depth of 6.0 Å (N63, which was bonded to two Al and two Ga)", "note": "In HSE06 these two charges are never the lowest together.", "HSE06": 3.94, "HISS": 4.49, "TASK": 3.68, "r²SCAN": 3.29}], "agreement": {"margin": 0.05, "HISS against HSE06": {"on_each_member's_sign": {"agree": 2, "disagree": 0}, "on_each_pair's_order": {"agree": 1, "disagree": 0}, "mean_difference": 0.485, "mean_absolute_difference_as_percent_of_the_mean_size": 11.6, "mean_absolute_difference_in_changes_between_members_as_percent_of_their_mean_size": 28.9}, "TASK against HSE06": {"on_each_member's_sign": {"agree": 2, "disagree": 0}, "on_each_pair's_order": {"agree": 1, "disagree": 0}, "mean_difference": -0.255, "mean_absolute_difference_as_percent_of_the_mean_size": 6.1, "mean_absolute_difference_in_changes_between_members_as_percent_of_their_mean_size": 2.2}, "r²SCAN against HSE06": {"on_each_member's_sign": {"agree": 2, "disagree": 0}, "on_each_pair's_order": {"agree": 1, "disagree": 0}, "mean_difference": -0.615, "mean_absolute_difference_as_percent_of_the_mean_size": 14.8, "mean_absolute_difference_in_changes_between_members_as_percent_of_their_mean_size": 15.6}}}, {"quantity": "the level +1/−1 with the passivant, in eV over the valence edge of Al₀.₂₅Ga₀.₇₅N", "methods_and_checks": ["Plane-wave PAW DFT, with waves that fade out about a cutoff of 510 eV and end at 561, the one k-point (¼, ¼, ¼) and 0.01 eV of Gaussian smearing. The meta-GGA r²SCAN and the screened hybrid HSE06 each relaxed all the atoms, at a fixed lattice. The learned potential PET-MAD proposed the forms. Each defect is in its lowest held charge, and a group such as OH is whole unless a note says otherwise. A layer's band edges are calculated apart, in the same functional on a k-mesh, and lined up by the potential at its inner atoms. They are the bulk material's, and lack a thin layer's confinement, though a monolayer's are those of the lone sheet. A crystal's have r²SCAN's shift from spin–orbit coupling, which nothing else has, and a glass's lie in the tails of its bands. Against 10 measured activation energies of H₂'s reaction with dangling bonds and of the H's loss, with zero-point terms, HSE06 was 0.35 eV off on average (16% of their size). That missed our marks, but beat predicting no change between like cases. The others' mean misses were: HISS 0.36 eV (17%), r²SCAN 0.39 eV (18%). At the Si and Ge of a channel, its barriers counted from H₂ in the gas were on average 0.33 eV too low (21%), and its energies to free an H atom 0.48 eV too high (18%). Some of the measured barriers count from H₂ dissolved in the oxide, which could move that first error by 0.1 eV (6%) either way. Those are all in Si, SiGe, SiC or SiO₂, and no other material's, passivant's or step's energy was checked. r²SCAN's anharmonic X–H stretches were on average 2.6% from 12 measured ones, some of them on free surfaces. That failed our check, as it did no better between like cases than predicting no change. Against 10 measured levels of dangling bonds at Si and SiC under SiO₂, HSE06 was 0.58 eV off on average (28% of the gap). That failed our check, as it did no better between like cases than predicting no change. On Si its +1/0 levels were on average 0.31 eV too low (28%), and its 0/−1 levels 0.13 eV too high (12%). On SiC those of a C adatom over a second-layer C, which may not be the measured centre, were 2.01 eV too high (62%). On the hollow site, which was tried afterwards, its +1/0 level was 0.43 eV too low (13%), and its 0/−1 level 0.92 eV too high (28%). Against 46 measured levels of main-group defects in bulk crystals, placed in the middle of such stacks' channels, HSE06 gave a value for 43, and was 0.13 eV off on average (7% of the gap). That missed our marks, but beat predicting no change between like cases. Against 24 measured levels of transition metals placed likewise, HSE06 was 0.18 eV off on average (13% of the gap). That passed our check. Against 9 measured levels in insulators, which are less surely assigned, HSE06 gave a value for 7, and was 0.54 eV off on average (8% of the insulator's calculated gap), mostly too low. That missed our marks, but beat predicting no change between like cases. Against 36 measured valence offsets at insulators, HSE06 was 0.73 eV off on average (36% of their size), mostly too low. That missed our marks, but beat predicting no change between like cases. HSE06's isotropic hyperfine couplings were a median of 22% from 9 measured ones. That missed our marks, but beat predicting no change between like cases. For Si₃N₄ on the polar faces of Al₀.₂₅Ga₀.₇₅N, the HSE06 barrier for holes from Al₀.₂₅Ga₀.₇₅N into amorphous Si₃N₄, at its (0001) face, is 0.83 eV (19% of the latter layer's calculated gap) under one laboratory's measurement. For Si₃N₄ on the polar faces of Al₀.₂₅Ga₀.₇₅N, the HSE06 barrier for electrons from Al₀.₂₅Ga₀.₇₅N into amorphous Si₃N₄, at its (0001) face, is 0.70 eV (94%) over one laboratory's measurement. At the nitride's K centre (a dangling bond on Si with three N behind it), HSE06 had the neutral's spin on that Si, as measured, at 6 of 6 sites, and the measured negative U at 2 of 6 sites (with no value at 1). The mean of its two levels was 1.22 eV too low (27% of the gap). This is no independent check. "], "members": [{"member": "at a depth of 1.2 Å (N133, which was bonded to four Ga)", "note": "With the passivant: In HSE06 these atoms have left their sites in the clean stack, by up to 1.6 Å: in charge 0 and −1, Ga146. The energies and levels of such a charge include that rearrangement. With the passivant: In charge +1 the atoms ended in different forms in HSE06 and r²SCAN, so part of their difference is one of structure. With the passivant: In HSE06's charge 0 and −1 the defect's rebonding has left Si201 short of a bond, about 6 Å away and 2.1 Å into the amorphous Si₃N₄ from interface 1, the metal face, (0001), of Al₀.₂₅Ga₀.₇₅N under Si₃N₄. In charge 0 an unpaired electron is centred there. A carrier on such an atom counts as staying at the defect, but the place given and the model of the images don't follow it there. ", "HSE06": 3.84, "HISS": 4.31, "TASK": 3.66, "r²SCAN": 3.31}, {"member": "at a depth of 6.0 Å (N63, which was bonded to two Al and two Ga)", "HSE06": 3.59, "HISS": 4.05, "TASK": 3.35, "r²SCAN": 3.03}], "agreement": {"margin": 0.05, "HISS against HSE06": {"on_each_member's_sign": {"agree": 2, "disagree": 0}, "on_each_pair's_order": {"agree": 1, "disagree": 0}, "mean_difference": 0.465, "mean_absolute_difference_as_percent_of_the_mean_size": 12.5, "mean_absolute_difference_in_changes_between_members_as_percent_of_their_mean_size": 4.0}, "TASK against HSE06": {"on_each_member's_sign": {"agree": 2, "disagree": 0}, "on_each_pair's_order": {"agree": 1, "disagree": 0}, "mean_difference": -0.21, "mean_absolute_difference_as_percent_of_the_mean_size": 5.7, "mean_absolute_difference_in_changes_between_members_as_percent_of_their_mean_size": 24.0}, "r²SCAN against HSE06": {"on_each_member's_sign": {"agree": 2, "disagree": 0}, "on_each_pair's_order": {"agree": 1, "disagree": 0}, "mean_difference": -0.545, "mean_absolute_difference_as_percent_of_the_mean_size": 14.7, "mean_absolute_difference_in_changes_between_members_as_percent_of_their_mean_size": 12.0}}}, {"quantity": "the level 0/−1 with the passivant, in eV over the valence edge of Al₀.₂₅Ga₀.₇₅N", "methods_and_checks": ["Plane-wave PAW DFT, with waves that fade out about a cutoff of 510 eV and end at 561, the one k-point (¼, ¼, ¼) and 0.01 eV of Gaussian smearing. The meta-GGA r²SCAN and the screened hybrid HSE06 each relaxed all the atoms, at a fixed lattice. The learned potential PET-MAD proposed the forms. Each defect is in its lowest held charge, and a group such as OH is whole unless a note says otherwise. A layer's band edges are calculated apart, in the same functional on a k-mesh, and lined up by the potential at its inner atoms. They are the bulk material's, and lack a thin layer's confinement, though a monolayer's are those of the lone sheet. A crystal's have r²SCAN's shift from spin–orbit coupling, which nothing else has, and a glass's lie in the tails of its bands. Against 10 measured activation energies of H₂'s reaction with dangling bonds and of the H's loss, with zero-point terms, HSE06 was 0.35 eV off on average (16% of their size). That missed our marks, but beat predicting no change between like cases. The others' mean misses were: HISS 0.36 eV (17%), r²SCAN 0.39 eV (18%). At the Si and Ge of a channel, its barriers counted from H₂ in the gas were on average 0.33 eV too low (21%), and its energies to free an H atom 0.48 eV too high (18%). Some of the measured barriers count from H₂ dissolved in the oxide, which could move that first error by 0.1 eV (6%) either way. Those are all in Si, SiGe, SiC or SiO₂, and no other material's, passivant's or step's energy was checked. r²SCAN's anharmonic X–H stretches were on average 2.6% from 12 measured ones, some of them on free surfaces. That failed our check, as it did no better between like cases than predicting no change. Against 10 measured levels of dangling bonds at Si and SiC under SiO₂, HSE06 was 0.58 eV off on average (28% of the gap). That failed our check, as it did no better between like cases than predicting no change. On Si its +1/0 levels were on average 0.31 eV too low (28%), and its 0/−1 levels 0.13 eV too high (12%). On SiC those of a C adatom over a second-layer C, which may not be the measured centre, were 2.01 eV too high (62%). On the hollow site, which was tried afterwards, its +1/0 level was 0.43 eV too low (13%), and its 0/−1 level 0.92 eV too high (28%). Against 46 measured levels of main-group defects in bulk crystals, placed in the middle of such stacks' channels, HSE06 gave a value for 43, and was 0.13 eV off on average (7% of the gap). That missed our marks, but beat predicting no change between like cases. Against 24 measured levels of transition metals placed likewise, HSE06 was 0.18 eV off on average (13% of the gap). That passed our check. Against 9 measured levels in insulators, which are less surely assigned, HSE06 gave a value for 7, and was 0.54 eV off on average (8% of the insulator's calculated gap), mostly too low. That missed our marks, but beat predicting no change between like cases. Against 36 measured valence offsets at insulators, HSE06 was 0.73 eV off on average (36% of their size), mostly too low. That missed our marks, but beat predicting no change between like cases. HSE06's isotropic hyperfine couplings were a median of 22% from 9 measured ones. That missed our marks, but beat predicting no change between like cases. For Si₃N₄ on the polar faces of Al₀.₂₅Ga₀.₇₅N, the HSE06 barrier for holes from Al₀.₂₅Ga₀.₇₅N into amorphous Si₃N₄, at its (0001) face, is 0.83 eV (19% of the latter layer's calculated gap) under one laboratory's measurement. For Si₃N₄ on the polar faces of Al₀.₂₅Ga₀.₇₅N, the HSE06 barrier for electrons from Al₀.₂₅Ga₀.₇₅N into amorphous Si₃N₄, at its (0001) face, is 0.70 eV (94%) over one laboratory's measurement. At the nitride's K centre (a dangling bond on Si with three N behind it), HSE06 had the neutral's spin on that Si, as measured, at 6 of 6 sites, and the measured negative U at 2 of 6 sites (with no value at 1). The mean of its two levels was 1.22 eV too low (27% of the gap). This is no independent check. "], "members": [{"member": "at a depth of 1.2 Å (N133, which was bonded to four Ga)", "note": "In HSE06 these two charges are never the lowest together. With the passivant: In HSE06 these atoms have left their sites in the clean stack, by up to 1.6 Å: in charge 0 and −1, Ga146. The energies and levels of such a charge include that rearrangement. With the passivant: In charge +1 the atoms ended in different forms in HSE06 and r²SCAN, so part of their difference is one of structure. With the passivant: In HSE06's charge 0 and −1 the defect's rebonding has left Si201 short of a bond, about 6 Å away and 2.1 Å into the amorphous Si₃N₄ from interface 1, the metal face, (0001), of Al₀.₂₅Ga₀.₇₅N under Si₃N₄. In charge 0 an unpaired electron is centred there. A carrier on such an atom counts as staying at the defect, but the place given and the model of the images don't follow it there. ", "HSE06": 3.3, "HISS": 3.82, "TASK": 3.19, "r²SCAN": 2.81}, {"member": "at a depth of 6.0 Å (N63, which was bonded to two Al and two Ga)", "note": "In HSE06 these two charges are never the lowest together.", "HSE06": 3.24, "HISS": 3.61, "TASK": 3.01, "r²SCAN": 2.76}], "agreement": {"margin": 0.05, "HISS against HSE06": {"on_each_member's_sign": {"agree": 2, "disagree": 0}, "on_each_pair's_order": {"agree": 1, "disagree": 0}, "mean_difference": 0.445, "mean_absolute_difference_as_percent_of_the_mean_size": 13.6, "mean_absolute_difference_in_changes_between_members_as_percent_of_their_mean_size": 250.0}, "TASK against HSE06": {"on_each_member's_sign": {"agree": 2, "disagree": 0}, "on_each_pair's_order": {"agree": 1, "disagree": 0}, "mean_difference": -0.17, "mean_absolute_difference_as_percent_of_the_mean_size": 5.2, "mean_absolute_difference_in_changes_between_members_as_percent_of_their_mean_size": 200.0}, "r²SCAN against HSE06": {"on_each_member's_sign": {"agree": 2, "disagree": 0}, "on_each_pair's_order": {"agree": 0, "disagree": 0, "too_close_to_tell": 1}, "mean_difference": -0.485, "mean_absolute_difference_as_percent_of_the_mean_size": 14.8, "mean_absolute_difference_in_changes_between_members_as_percent_of_their_mean_size": 16.7}}}]}